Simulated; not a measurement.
{"formula": "NiIrO4", "space_group": "Cmmm", "property": "band gap", "method": {"name": "HSE06, without phonons or spin–orbit coupling", "program": "dft", "known_error": "In our tests on 44 magnetic insulators of 3d metals, HSE06 missed the measured gap, mostly an edge of absorption, by 0.7 eV on average, and was usually too wide."}, "notes": ["Whether the gap is direct is judged in the zone of the magnetic cell, which is twice as large as the crystal's primitive cell and folds its bands.", "HSE06 with spin–orbit coupling isn't set up here for magnets.", "Spin–orbit coupling, which is left out, may change this gap.", "An atomic sphere holds only a third to three quarters of a 4d or 5d ion's spin.", "The remaining notes are on the crystal's structure and ground state.", "r²SCAN+U can choose the wrong magnetic order, or give one to a crystal that really has none."], "caution": "Some of these results are doubtful; see the notes after them.", "values": {"band_gap_eV": 0.75, "gap_type": "indirect", "least_direct_gap_eV": 0.85, "band_gap_with_spin_orbit_eV": null, "sizes_of_the_largest_moments_within_atomic_spheres_μB": {"Ni": 1.66, "Ir": 0.4, "O": 0.14}}, "structure": {"cell": {"a": 6.235, "b": 6.466, "c": 3.083}, "sites": [["Ni", "2a", 0, 0, 0], ["Ir", "2c", 0.5, 0, 0.5], ["O", "4h", 0.2052, 0, 0.5], ["O", "4i", 0, 0.3093, 0]], "relaxed_in": "r²SCAN+U (U = 2.4 eV on Ni)", "starting_structure": "a calculated one, made by putting other elements into a structure from the Materials Project or the Crystallography Open Database and relaxing it with the learned potential PET-OMat"}, "ground_state": {"method": "r²SCAN+U", "program": "dft", "energy_above_hull_meV_per_atom": 0, "band_gap_eV": 0.0, "band_gap_with_spin_orbit_eV": 0.0, "magnetic_order": "antiferromagnetic"}, "notes_on_the_results": {"notes": ["HSE06 can hold up moments and open a false gap in a compound of a 4d or 5d metal that is really a metal, as many ruthenates and molybdates are.", "The structure was relaxed as a metal's, since r²SCAN+U leaves it no gap.", "The remaining notes are on the crystal's structure and ground state.", "The crystal comes out as a metal with its U, which suits insulators: a U favours moments, and an order of charges or orbitals that would open a gap can be missed.", "Spin–orbit coupling takes the ground state's density of states at the Fermi level from 0.25 to 0.13 per eV per atom."]}, "run_times": {"this_property": ["HSE06 single point with band energies, 3 runs (12 atoms, 108 k-points, spin-polarised): from 2.5 min (bands at 6 k-points) to 6.6 min (bands at 8 k-points) on 16 vCPUs, summing to 13 min.", "PBEsol+U single point, 6 runs (12 atoms, 45 k-points, spin-polarised): 6 to 15 s each on 4 vCPUs (Intel Xeon), summing to 57 s.", "PBEsol+U search for the lowest filling of the orbitals (12 atoms, 45 k-points, spin-polarised, light settings): 59 s on 4 vCPUs (Intel Xeon).", "Together these used 3.5 vCPU-hours."]}}